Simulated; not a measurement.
{"formula": "Sc4FeCo", "space_group": "P4/mmm", "property": "Bader charges", "method": {"name": "r²SCAN, with Bader's analysis of the density", "program": "our DFT code", "known_error": "In our tests on over 100 crystals, our DFT code's and VASP's mean charges of an element differed by 0.01 e in the median, and by about 0.3 e at most, in perchlorates, where our DFT code's match a calculation with all the electrons."}, "notes": ["A Bader charge is not an oxidation state: in a salt it's usually smaller, and in an alloy it also counts how the atoms share the space.", "Our own script averages the atoms' charges, and gives any maximum of the density on a bond between two like atoms of a non-metal or metalloid to those atoms.", "Electrons between the atoms, as in an electride, count as an atom's unless the density has a maximum there.", "The remaining notes are on the crystal's structure and ground state.", "r²SCAN puts the magnetic metals Cr, Fe and Co too low in energy beside many of their compounds, so one that has been made can seem unstable, most of all where that element is among its competing phases.", "r²SCAN can give a metal moments that are too large, or that the real one lacks, and can choose the wrong order."], "values": {"mean_charges_e": {"Sc": 1.15, "Fe": -2.25, "Co": -2.35}, "mean_basin_volumes_Å3": {"Sc": 14.8, "Fe": 28.7, "Co": 28.5}}, "structure": {"cell": {"a": 3.194, "c": 11.423}, "sites": [["Sc", "2g", 0, 0, 0.3677], ["Sc", "2h", 0.5, 0.5, 0.1347], ["Fe", "1a", 0, 0, 0], ["Co", "1d", 0.5, 0.5, 0.5]], "relaxed_in": "r²SCAN", "starting_structure": "a calculated one from the Alexandria database"}, "ground_state": {"method": "r²SCAN", "program": "our DFT code", "energy_above_hull_meV_per_atom": 45, "magnetic_order": "ferromagnetic"}, "run_times": {"this_property": ["Our DFT code, r²SCAN single point with Bader charges (6 atoms, 1,024 k-points, spin-polarised): 95 s on 4 vCPUs (AMD EPYC)."]}}